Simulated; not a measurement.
{"formula": "C6H16In2N2Se5", "space_group": "C2/c", "property": "band gap", "method": {"name": "HSE06, without phonons or spin–orbit coupling, but for the values that name the coupling", "program": "dft", "known_error": "In our tests on 150 semiconductors to which it gave 1 to 4 eV, HSE06 missed the measured gap by 0.3 eV on average, and was up to about 1 eV too narrow in ionic ones."}, "notes": ["HSE06's band edges were sought on its k-mesh, at points where the ground state's bands lie at or near their edges, and where its own levels pointed to a narrower gap. So a place that symmetry doesn't fix is usually taken from those bands, and is only rough.", "Coordinates of k are in the reciprocal axes of the conventional cell."], "values": {"band_gap_eV": 2.8, "gap_type": "indirect", "valence_top_at": "near k = (0.33, 0, 0.33)", "conduction_bottom_at": "zone-boundary point k = (0.5, 0.5, 0)", "least_direct_gap_eV": 2.87, "least_direct_gap_at": "near k = (0.53, 0.27, 0.02)", "band_gap_with_spin_orbit_eV": 2.78}, "structure": {"cell": {"a": 11.865, "b": 11.203, "c": 12.652, "beta": 109.02}, "sites": [["N", "8f", 0.2403, 0.1014, 0.315], ["H", "8f", 0.0863, 0.2002, 0.4039], ["H", "8f", 0.0941, 0.4052, 0.479], ["H", "8f", 0.1146, 0.3043, 0.311], ["H", "8f", 0.1701, 0.2424, 0.6173], ["H", "8f", 0.1822, 0.4386, 0.6872], ["H", "8f", 0.1852, 0.0376, 0.331], ["H", "8f", 0.1987, 0.1382, 0.2366], ["H", "8f", 0.2381, 0.4268, 0.4702], ["In", "8f", 0.1187, 0.2502, 0.895], ["C", "8f", 0.1523, 0.2636, 0.3935], ["C", "8f", 0.1769, 0.3593, 0.4836], ["C", "8f", 0.2333, 0.3031, 0.5981], ["Se", "4e", 0, 0.5929, 0.25], ["Se", "8f", 0.0011, 0.0505, 0.6557], ["Se", "8f", 0.166, 0.3, 0.1045]], "relaxed_in": "r²SCAN+rVV10", "starting_structure": "a measured one from the Crystallography Open Database"}, "ground_state": {"method": "r²SCAN+rVV10", "program": "dft", "energy_above_hull_meV_per_atom": 19, "band_gap_eV": 2.06, "magnetic_order": "none"}, "notes_on_the_results": {"notes": ["The gap with spin–orbit coupling is HSE06's, less the 0.02 eV that the coupling takes from the gap in r²SCAN on this structure."]}, "run_times": {"this_property": ["HSE06 single point with band energies (62 atoms, 12 k-points, bands at 6 k-points): 57 s on 32 vCPUs (AMD EPYC).", "r²SCAN single point, 2 runs (62 atoms): 10 s (12 k-points) and 20 s (48 k-points) on 16 vCPUs.", "r²SCAN single point with band energies, 3 runs (62 atoms, 12 k-points): from 20 s (bands at 30 k-points) to 79 s (bands at 56 k-points) on 16 vCPUs, summing to 2.2 min.", "r²SCAN+SOC single point with band energies (62 atoms, 12 k-points, with a search for the band edges over many further k-points): 34 s on 16 vCPUs (AMD EPYC).", "Together these used 83 vCPU-minutes.", "Of these, the runs added for a study of the band edges with spin–orbit coupling (methods run: r²SCAN, r²SCAN+SOC) used 53 vCPU-minutes.", "A calculation may also rest on runs that weren't added for it."]}}